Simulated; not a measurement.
{"series": "About 12 foreign atoms per nm² between two crystals of MoSi2(110)", "what_changes": "their element", "about": "These values are gathered from the members' own records, and the series may have further members that aren't given here. A pair of members is compared in the methods that have both. The methods disagree on it if two put it in opposite orders, each by more than any stated margin, and it's otherwise too close to tell if one is within that margin. Signs are counted likewise. A percentage is null where the mean size is within the margin. Agreement between methods doesn't show that they're right.", "quantities": [{"quantity": "the specific resistance at 300 K, in fΩ m²", "methods_and_checks": ["Landauer transmission at zero bias between perfect leads, by plane-wave DFT, with every method on one structure. The value is 1/G − (1/G₁ + 1/G₂)/2, where G₁ and G₂ are the ballistic conductances of the two leads alone. A join with foreign atoms is in the lowest form that was found with the conductors' faces free to rearrange, and not as a process would leave it. Leads of one conductor are aligned or twinned, so their clean join has no ordinary grain boundary and little or no resistance, whereas two conductors' has its own. Its values can differ twofold between nearly tied forms, or between repeats. This method missed its lab check. On sharp joins of 27 pairs of elemental metals, the main method differed from the resistances measured in cold, mostly sputtered multilayers by a factor of 1.8 on average, with 16 too high, and several off by over threefold. A magnet counted by a quarter of the sum of its two spins' resistances. Without the 4 pairs that mix most in those samples the mean factor was 1.6. Where two pairs' measurements differ by over 75%, it ordered them rightly 83% of the time. Through a layer of h-BN it was many orders of magnitude under the one measurement, whose transferred sheet may not have been in clean contact. We found no usable measurement for a conducting liner, a residue or a compound's join."], "members": [{"member": "C", "note": "It has 11.3 per nm². From the bottom up, the repeat's layers of atoms around the C are 8 Si + 4 Mo / 8 Si + 4 Mo / 8 C + 6 Si + 3 Mo (over 1.8 Å) / 8 Si + 4 Mo / 8 Si + 4 Mo, with 2.3, 2.4, 2.3 and 2.3 Å between their mean heights. Those foreign atoms have 7 bonds to each other. The plane there that the fewest bonds between the leads' atoms cross has 62% as many as in the lower crystal, counting a bond as fading from 2.68 to 3.0 Å. In r²SCAN, PBEsol and LAK: a crystal has few channels. ", "r²SCAN": 7.68, "PBEsol": 6.73, "LAK": 9.77}, {"member": "Cl", "note": "It has 11.3 per nm². From the bottom up, the repeat's layers of atoms around the Cl are 8 Si + 4 Mo / 4 Cl + 1 Mo + 1 Si (over 0.6 Å) / 1 Si / 4 Cl / 8 Si + 4 Mo, with 2.4, 1.1, 1.3 and 2.6 Å between their mean heights. One plane there is crossed by no bond of under 3.0 Å between the leads' atoms. r²SCAN's resistance is with spin, and with moments of up to 0.9 μB at or near the join. Without spin the same structure has 71.3 fΩ m² (46% less). PBEsol and LDA kept moments too, so the value without spin needn't be the truer one. In r²SCAN, PBEsol and LDA: a crystal has few channels. The largest moment between the leads is 0.9 μB in r²SCAN, 0.7 μB in PBEsol and 0.6 μB in LDA. Other forms, in r²SCAN: 1.24e+03 (0.06 J/m² higher, and with no moments) and 1.01e+03 (0.06 J/m² higher, and with no moments).", "r²SCAN": 131.0, "PBEsol": 80.6, "LDA": 73.2}, {"member": "F", "note": "It has 11.3 per nm². From the bottom up, the repeat's layers of atoms around the F are 8 Si + 4 Mo / 3 F / 5 F + 3 Si (over 0.8 Å) / 1 Mo / 7 Si + 4 Mo, with 2.4, 0.9, 1.9 and 0.8 Å between their mean heights. One plane there is crossed by no bond of under 3.0 Å between the leads' atoms. In r²SCAN, PBEsol and LAK: a crystal has few channels. Other forms, in r²SCAN: 178 (0.06 J/m² higher, and with moments of up to 0.8 μB) and 203 (0.07 J/m² higher).", "r²SCAN": 645.0, "PBEsol": 409.0, "LAK": 685.0}, {"member": "N", "note": "It has 11.3 per nm². From the bottom up, the repeat's layers of atoms around the N are 8 Si + 4 Mo / 8 Si + 4 Mo / 8 N + 6 Si + 3 Mo (over 1.7 Å) / 8 Si + 4 Mo / 8 Si + 4 Mo, with 2.3, 2.6, 2.4 and 2.3 Å between their mean heights. The plane there that the fewest bonds between the leads' atoms cross has 21% as many as in the lower crystal, counting a bond as fading from 2.68 to 3.0 Å. In r²SCAN, PBEsol and LAK: a crystal has few channels. Other forms, in r²SCAN: 37.8 (0.01 J/m² higher) and 52.9 (0.10 J/m² higher, and with moments of up to 0.8 μB).", "r²SCAN": 38.7, "PBEsol": 34.5, "LAK": 42.2}], "agreement": {"margin": 0.02, "all methods": {"on_each_member's_sign": {"agree": 4, "disagree": 0}, "on_each_pair's_order": {"agree": 6, "disagree": 0}}, "PBEsol against r²SCAN": {"on_each_member's_sign": {"agree": 4, "disagree": 0}, "on_each_pair's_order": {"agree": 6, "disagree": 0}, "mean_difference": -72.9, "mean_absolute_difference_as_percent_of_the_mean_size": 35.5, "mean_absolute_difference_in_changes_between_members_as_percent_of_their_mean_size": 37.5}, "LAK against r²SCAN": {"on_each_member's_sign": {"agree": 3, "disagree": 0}, "on_each_pair's_order": {"agree": 3, "disagree": 0}, "mean_difference": 15.2, "mean_absolute_difference_as_percent_of_the_mean_size": 6.6, "mean_absolute_difference_in_changes_between_members_as_percent_of_their_mean_size": 5.9}}}, {"quantity": "the least work of separation that was found, with the foreign atoms free to take either face, in J/m²", "methods_and_checks": ["Plane-wave DFT, at 0 K, with the other methods as single points. A join with foreign atoms is in the lowest form that was found with the conductors' faces free to rearrange, and not as a process would leave it. Leads of one conductor are aligned or twinned, so their clean join has no ordinary grain boundary and little or no resistance, whereas two conductors' has its own. Its values can differ twofold between nearly tied forms, or between repeats. The work of separation is the least that was found for a cut at the join, with the foreign atoms free to take any place on either face, so a fast crack may need more. The leads' atoms only relax after each such move, though that can rebuild a face. None comes from or goes to the bulk on parting, so the faces keep any vacancies of the join. Works of adhesion missed our lab check, on 12 similar pairs, nearly all with Cu. Clean cells at 0 K differed from the measurements, most of which were made hot, by 99% of their size on average (10 too high)."], "members": [{"member": "C", "note": "It has 11.3 per nm². From the bottom up, the repeat's layers of atoms around the C are 8 Si + 4 Mo / 8 Si + 4 Mo / 8 C + 6 Si + 3 Mo (over 1.8 Å) / 8 Si + 4 Mo / 8 Si + 4 Mo, with 2.3, 2.4, 2.3 and 2.3 Å between their mean heights. Those foreign atoms have 7 bonds to each other. The plane there that the fewest bonds between the leads' atoms cross has 62% as many as in the lower crystal, counting a bond as fading from 2.68 to 3.0 Å. On parting, 2 Si of the leads moved by over 1 Å (up to 2.6), and the work includes whatever that rebuilding gains.", "r²SCAN": 2.66, "PBEsol": 3.19, "RPBE": 2.22}, {"member": "Cl", "note": "It has 11.3 per nm². From the bottom up, the repeat's layers of atoms around the Cl are 8 Si + 4 Mo / 4 Cl + 1 Mo + 1 Si (over 0.6 Å) / 1 Si / 4 Cl / 8 Si + 4 Mo, with 2.4, 1.1, 1.3 and 2.6 Å between their mean heights. One plane there is crossed by no bond of under 3.0 Å between the leads' atoms. On parting, 1 Si of the leads moved by over 1 Å (up to 2.0), and the work includes whatever that rebuilding gains. A small or negative work, as in r²SCAN and RPBE, is unsure, since these methods have no long-range dispersion and only r²SCAN relaxed the gap. A negative one can mean that the rearranged halves lie lower, or that the faces repel at that gap in that method.", "r²SCAN": 0.13, "PBEsol": 0.15, "RPBE": -0.09}, {"member": "F", "note": "It has 11.3 per nm². From the bottom up, the repeat's layers of atoms around the F are 8 Si + 4 Mo / 3 F / 5 F + 3 Si (over 0.8 Å) / 1 Mo / 7 Si + 4 Mo, with 2.4, 0.9, 1.9 and 0.8 Å between their mean heights. One plane there is crossed by no bond of under 3.0 Å between the leads' atoms. On parting, 1 Si of the leads moved by over 1 Å (up to 1.3), and the work includes whatever that rebuilding gains. A small or negative work, as in RPBE, is unsure, since these methods have no long-range dispersion and only r²SCAN relaxed the gap.", "r²SCAN": 0.36, "PBEsol": 0.28, "RPBE": 0.06}, {"member": "N", "note": "It has 11.3 per nm². From the bottom up, the repeat's layers of atoms around the N are 8 Si + 4 Mo / 8 Si + 4 Mo / 8 N + 6 Si + 3 Mo (over 1.7 Å) / 8 Si + 4 Mo / 8 Si + 4 Mo, with 2.3, 2.6, 2.4 and 2.3 Å between their mean heights. The plane there that the fewest bonds between the leads' atoms cross has 21% as many as in the lower crystal, counting a bond as fading from 2.68 to 3.0 Å. On parting, 3 Si + 1 Mo of the leads moved by over 1 Å (up to 1.6), and the work includes whatever that rebuilding gains.", "r²SCAN": 1.98, "PBEsol": 2.26, "RPBE": 1.5}], "agreement": {"margin": 0.05, "all methods": {"on_each_member's_sign": {"agree": 3, "disagree": 1}, "on_each_pair's_order": {"agree": 6, "disagree": 0}}, "PBEsol against r²SCAN": {"on_each_member's_sign": {"agree": 4, "disagree": 0}, "on_each_pair's_order": {"agree": 6, "disagree": 0}, "mean_difference": 0.187, "mean_absolute_difference_as_percent_of_the_mean_size": 17.7, "mean_absolute_difference_in_changes_between_members_as_percent_of_their_mean_size": 22.7}, "RPBE against r²SCAN": {"on_each_member's_sign": {"agree": 3, "disagree": 1}, "on_each_pair's_order": {"agree": 6, "disagree": 0}, "mean_difference": -0.36, "mean_absolute_difference_as_percent_of_the_mean_size": 28.1, "mean_absolute_difference_in_changes_between_members_as_percent_of_their_mean_size": 10.0}}}]}